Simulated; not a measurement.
{"formula": "Sr2Ag3AuZn4", "space_group": "P-4m2", "property": "Mössbauer parameters", "of": {"nucleus": "197Au"}, "method": {"name": "r²SCAN", "program": "dft", "known_error": "Those of linear gold(I) were 11 to 38% too small, and those of square-planar gold(III) up to 1.9 mm/s off, most of all where the measured one is near zero."}, "notes": ["Spin–orbit coupling is left out, which can move the gradients at and beside Au. In our tests it moved some heavy elements' by next to nothing, and Bi's in Bi₂Se₃ by over half.", "The line was fitted to shifts from −1.47 to +2.45 mm/s, so one outside that range may be further off."], "structure": {"cell": {"a": 4.637, "c": 10.047}, "sites": [["Sr", "2g", 0, 0.5, 0.2456], ["Ag", "1a", 0, 0, 0], ["Ag", "2g", 0, 0.5, 0.6235], ["Au", "1b", 0.5, 0.5, 0], ["Zn", "1c", 0.5, 0.5, 0.5], ["Zn", "1d", 0, 0, 0.5], ["Zn", "2g", 0, 0.5, 0.8799]], "relaxed_in": "r²SCAN", "starting_structure": "a calculated one from the Alexandria database"}, "values": {"sites": {"Au": {"isomer_shift_mm_per_s": null, "quadrupole_splitting_mm_per_s": 2.08, "Vzz_1e21_V_per_m2": 19.6, "asymmetry": 0, "Vzz_axis": "along c"}}}, "ground_state": {"method": "r²SCAN", "program": "dft", "energy_above_hull_meV_per_atom": 50, "magnetic_order": "none"}, "notes_on_the_results": {"notes": ["The parameters are for atoms at rest. Velocities are for the γ ray of 77.3 keV. The splitting has the sign of eQVzz, for the ground level's tabulated quadrupole moment Q of +547 mb (Stone, IAEA, INDC(NDS)-0833, 2021).", "At Au the isomer shift comes out as +4.69 mm/s.", "By Löwdin's projections in the DFT code, Au's d orbitals hold 9.76 electrons, and dxy + dx²−y² − (dxz + dyz)/2 − dz² is 0.00, with z along the axis of Vzz. These counts move charge from anions to cations, so they compare only between sites with like neighbours, and to about 0.03 electron. A positive imbalance makes Vzz more positive, but uneven p orbitals, which aren't counted, often outweigh it.", "The isomer shift is against a source in Pt, from the density at the nucleus by a straight line that is fitted to the measured shifts of 12 sites. It misses those by nearly a fifth of their range, so the shift isn't given as a value."]}, "run_times": {"this_property": ["r²SCAN single point with electric field gradients (10 atoms, 1,800 k-points): 57 s on 4 vCPUs (Intel Xeon).", "r²SCAN single point with electric field gradients on a coarser k-mesh as a check (10 atoms, 968 k-points): 2.1 min on 4 vCPUs (Intel Xeon).", "r²SCAN single point (10 atoms, 432 k-points): 48 s on 4 vCPUs (AMD EPYC).", "Together these used 15 vCPU-minutes."]}}